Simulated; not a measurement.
{"formula": "CaIn2Si2O8", "space_group": "P2_1/c", "property": "elastic stiffness", "method": {"name": "r²SCAN, from the stresses under strains of about 1% with the atoms relaxed, at 0 K", "program": "dft", "known_error": "In our tests of r²SCAN on semiconductors and insulators without moments, the bulk modulus was typically 6% from the measured one (167 crystals), and the shear modulus 4%, mostly too high (57)."}, "notes": ["The constants are the independent ones, in Voigt's notation, with x along a and y in the plane of a and b.", "The first three moduli are a polycrystal's, as Hill's means of Reuss's and Voigt's bounds, and they give the sound speeds and the Debye temperature. The hydrostatic bulk modulus is a single crystal's, in the limit of zero pressure. The minimum conductivity is Cahill's estimate of what vibrations alone would carry in the same solid fully disordered, at high temperature, and isn't the crystal's.", "An elastically stable crystal can still have unstable vibrations.", "The remaining notes are on the crystal's structure and ground state.", "The gap in r²SCAN is typically 20 to 30% too narrow, by our tests."], "values": {"bulk_modulus_GPa": 81.1, "shear_modulus_GPa": 33.5, "young_modulus_GPa": 88.3, "poisson_ratio": 0.32, "elastically_stable": true, "elastic_constants_GPa": {"C11": 95.0, "C12": 62.2, "C13": 63.0, "C22": 131, "C23": 64.0, "C33": 139, "C44": 37.1, "C55": 33.4, "C66": 46.7, "C15": -0.4, "C25": 8.8, "C35": 6.0, "C46": 11.6}, "density_g_per_cm3": 4.01, "hydrostatic_bulk_modulus_GPa": 79.5, "bulk_modulus_bounds_GPa": [79.5, 82.7], "shear_modulus_bounds_GPa": [31.8, 35.2], "universal_anisotropy_index": 0.58, "bulk_over_shear_modulus": 2.42, "young_moduli_along_x_y_z_GPa": [54.9, 83.5, 91.2], "linear_compressibilities_along_x_y_z_per_TPa": [6.55, 3.24, 2.78], "longitudinal_sound_speed_km_per_s": 5.6, "transverse_sound_speed_km_per_s": 2.89, "mean_sound_speed_km_per_s": 3.23, "debye_temperature_K": 395, "minimum_lattice_thermal_conductivity_W_per_m_K": 1.1}, "structure": {"cell": {"a": 5.008, "b": 8.977, "c": 9.21, "beta": 114.87}, "sites": [["Ca", "2a", 0, 0, 0], ["In", "4e", 0.0616, 0.1099, 0.66], ["Si", "4e", 0.3578, 0.6722, 0.2427], ["O", "4e", 0.1861, 0.6698, 0.7136], ["O", "4e", 0.2564, 0.5516, 0.3426], ["O", "4e", 0.2606, 0.5823, 0.0714], ["O", "4e", 0.289, 0.1983, 0.1651]], "relaxed_in": "r²SCAN", "starting_structure": "a calculated one from the Open Quantum Materials Database"}, "ground_state": {"method": "r²SCAN", "program": "dft", "energy_above_hull_meV_per_atom": 83, "magnetic_order": "none"}, "notes_on_the_results": {"notes": ["The remaining notes are on the crystal's structure and ground state.", "The crystal's relaxation began in space group P2_1 with 26 atoms in the primitive cell, and ended within 0.03 Å of the higher symmetry of space group P2_1/c."]}, "run_times": {"this_property": ["r²SCAN relaxation in a fixed cell for the elastic constants, 9 runs (26 atoms, 60 k-points): from 17 s (1 step) to 46 s (6 steps) on 16 vCPUs (Intel Xeon), summing to 5.1 min."]}}